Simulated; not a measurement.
{"material": "amorphous Ca₆₄Ti₂₆La₁₀", "nominal_atomic_percent": {"Ca": 64.0, "La": 10.0, "Ti": 26.0}, "how_its_cells_were_made": "The learned potential PET-MAD-S 1.6 cooled 6 melts of about 100 atoms (starting temperature 1600 to 1800 K) at 17 to 20 K/ps, with its pressure corrected to DFT's, to 45% of their starting temperature, and then to 300 K in a few ps. VASP, in r²SCAN at one k-point, without spin, then relaxed each glass's atoms and volume at 0 K. So fast a quench leaves more disorder than a real glass has, and the composition may really crystallise or unmix.", "caution": "Some of these results are doubtful; see the notes after them.", "cell": "Number 5 of 6. One cell's values scatter about the glass's.", "atoms_in_the_cell": {"Ca": 64, "La": 10, "Ti": 26}, "structure": {"method": "A learned potential's quench, relaxed in r²SCAN by VASP.", "cubic_cell_side_angstrom": 15.323, "positions_angstrom": {"Ca": [[13.12, 12.03, 9.77], [5.14, 1.02, 5.68], [6.71, 4.95, 5.37], [12.58, 7.45, 14.31], [0.33, 7.5, 1.46], [11.97, 2.77, 12.64], [6.96, 14.95, 8.86], [3.18, 5.27, 15.14], [11.13, 0.79, 9.51], [3.7, 13.21, 3.81], [5.99, 7.69, 14.72], [13.23, 13.04, 3.62], [8.65, 14.26, 14.57], [9.03, 9.69, 0.03], [1.28, 0.52, 5.48], [3.67, 6.55, 3.52], [9.93, 4.62, 9.33], [7.04, 12.11, 2.09], [15.01, 12.92, 6.83], [14.85, 9.15, 11.99], [11.31, 12.34, 0.76], [9.35, 5.84, 13.11], [0.55, 11.05, 2.77], [2.76, 3.71, 6.16], [3.58, 6.84, 7.91], [9.89, 10.68, 4.15], [11.42, 8.34, 9.63], [2.2, 9.22, 14.12], [4.49, 8.8, 11.19], [6.52, 4.65, 1.53], [3.55, 2.39, 2.44], [0.29, 3.72, 2.49], [5.66, 5.04, 11.88], [9.69, 3.24, 3.32], [0.43, 6.56, 5.41], [13.13, 9.52, 6.05], [2.04, 9.88, 5.94], [9.82, 6.57, 1.67], [4.04, 14.07, 0.33], [7.08, 8.24, 3.12], [6.77, 0.68, 2.37], [12.37, 4.16, 0.75], [9.88, 14.66, 3.36], [7.3, 13.22, 5.66], [7.25, 7.31, 8.8], [8.19, 1.94, 11.62], [8.32, 9.31, 11.73], [13.29, 5.62, 10.98], [9.21, 10.71, 7.93], [9.38, 12.96, 11.04], [5.55, 11.34, 13.78], [8.8, 1.49, 6.39], [9.92, 7.11, 6.0], [11.25, 13.77, 6.77], [9.01, 2.55, 15.12], [2.02, 6.32, 11.35], [3.83, 13.11, 7.3], [12.72, 5.94, 3.96], [5.94, 11.52, 9.64], [11.79, 10.73, 13.05], [0.87, 15.1, 1.84], [6.12, 3.33, 8.65], [3.91, 10.01, 1.85], [5.78, 9.78, 6.08]], "La": [[15.13, 7.68, 8.75], [12.18, 0.59, 0.79], [12.61, 9.35, 2.01], [5.18, 2.02, 14.29], [5.9, 14.49, 12.12], [15.28, 4.42, 13.88], [11.68, 3.5, 6.39], [1.7, 11.04, 9.72], [13.13, 1.38, 4.0], [12.76, 14.46, 12.9]], "Ti": [[14.53, 1.49, 14.96], [4.51, 1.76, 11.28], [1.35, 12.17, 15.21], [13.64, 3.0, 9.02], [2.36, 12.38, 12.69], [1.78, 0.99, 10.85], [1.73, 1.77, 14.31], [0.38, 4.79, 8.27], [13.18, 5.68, 7.55], [14.27, 13.22, 0.26], [3.26, 13.85, 10.51], [14.4, 0.2, 9.77], [14.97, 1.6, 12.38], [14.34, 10.47, 15.3], [2.97, 3.28, 9.7], [0.75, 2.02, 8.41], [2.73, 3.33, 12.36], [0.57, 3.62, 10.71], [3.13, 15.16, 12.91], [1.48, 14.66, 8.74], [14.56, 3.41, 6.41], [0.59, 13.67, 11.12], [13.72, 0.95, 7.24], [14.97, 12.08, 13.19], [0.57, 14.58, 13.88], [3.77, 0.77, 8.87]]}}, "density": {"method": "The volume that VASP's r²SCAN gave after the learned potential's quench.", "known_error": "Against 31 measured amorphous metals it was 3% high on average, and its root-mean-square error in a change was 9%.", "g_per_cm3": 2.4}, "resistivity": {"method": "Calculated by the Kubo–Greenwood formula, in r²SCAN without spin, by our plane-wave PAW DFT code, at 500 eV on a shifted 3×3×3 mesh. The formula's delta function is broadened to a half-width of 0.1 eV at 1/e of its height. The conductivity is averaged over the axes. The structure is VASP's relaxed one, with no thermal motion, so the temperature enters only by the Fermi function. Spin–orbit coupling, localisation beyond the cell, and a real sample's impurities, voids and surfaces are left out.", "known_error": "It narrowly missed our bar on 93 measured amorphous metals with under 40% of Mn, Fe and Co. It was about 10% low on average, and the root-mean-square error of the logarithm was 26% (32% among films), against 53% for one constant. By a split made afterwards, the 71 that are based on transition metals give 21% against 28%, with 83% of clearly different pairs in the right order, where our bar is 85%. All ten that measure over 300 µΩ cm came out at 0.4 to 0.7 of that. Only one of the 93 held nitrogen, and none was a boride or phosphide of an early transition metal.", "at_300_k_microohm_cm": 141.0, "at_other_broadenings_microohm_cm": {"0.05 eV": 142.0, "0.2 eV": 145.0, "0.4 eV": 168.0}, "notes_on_the_results": {"cautions": ["Among the checked alloys that were calculated at 100 to 200 µΩ cm, one constant did as well as this method (22%), so a small difference from another such alloy may not be real."]}}, "density_of_states": {"method": "Our sums over the same levels, in r²SCAN without spin, by our plane-wave PAW DFT code, each broadened by exp(−x²/s²) with s = 0.15 eV, and counting both spins.", "known_error": "It wasn't checked against measurements. A measured Sommerfeld coefficient is larger than the bare one, by the electrons' coupling to vibrations and spins.", "at_the_fermi_level_per_ev_and_atom": 1.2}, "notes_on_the_results": {"caution": ["Some or all of this alloy's cells have partly unmixed, into domains about as wide as a cell. So the values can depend on the cell's size, and needn't be a uniform glass's."]}, "run_times": ["r²SCAN ground state and Kubo–Greenwood sums in our DFT code (100 atoms): 959 s on 16 vCPUs (AMD EPYC)."]}